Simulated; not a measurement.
{"formula": "TbB4", "space_group": "P4/mbm", "property": "the elastic constants, and the bulk, shear and Young's moduli", "method": {"name": "small strains, starting from the crystal as relaxed in LAK", "program": "VASP 6.6.1", "run_in": "LAK", "as_run": ["VASP strained the relaxed crystal, in LAK."], "in_general": "The cell is strained slightly along each independent direction, its atoms are relaxed, and the elastic constants are read from the stresses, in the ground state's own method and magnetic order. The moduli are Hill's means for a dense polycrystal at 0 K. They say how a perfect crystal gives at first, and nothing of when it yields or breaks. Our DFT code, VASP or ABINIT gives the forces and stresses, and our own scripts fit the constants to them. Outside our DFT code they also relax the atoms, and they correct VASP's stress for its cutoff.", "caveats": ["Our PAW files hold the 4f electrons of Tb in the core, as those of a trivalent ion, so its 4f moments and levels are left out unless a method treats that shell by name."]}, "notes": ["VASP strained the relaxed crystal, in LAK."], "structure": {"cell": {"a": 7.13, "c": 4.043}, "sites": [["Tb", "4g", 0.1816, 0.6816, 0], ["B", "4e", 0, 0, 0.2033], ["B", "4h", 0.4126, 0.9126, 0.5], ["B", "8j", 0.0385, 0.1753, 0.5]], "relaxed_in": "LAK", "starting_structure": "a measured one from the Crystallography Open Database"}, "values": {"bulk_modulus_in_GPa": 187, "shear_modulus_in_GPa": 155, "Young's_modulus_in_GPa": 365}, "notes_on_the_results": {"notes": ["Elastic constants in GPa (atoms relaxed under strains of about 2%, x along a and y in the plane of a and b): C₁₁ = 471, C₁₂ = 75.8, C₁₃ = 33.6, C₃₃ = 458, C₄₄ = 119, C₆₆ = 146.", "A polycrystal, by Hill's mean: bulk modulus 187 GPa, shear modulus 155 GPa, Young's modulus 365 GPa, Poisson's ratio 0.17."]}, "run_times": {"this_calculation": ["The learned potential PET-OMat, finite-difference Hessian to precondition DFT's relaxation, 4 runs (20 atoms): 12 to 13 s each on 4 vCPUs (AMD EPYC), summing to 50 s.", "VASP, LAK relaxation in a fixed cell for the elastic constants, 4 runs (20 atoms, 896 k-points, 3 steps): 5.2 to 11 min each on 32 vCPUs, summing to 35 min.", "Together these used 19 vCPU-hours."]}}